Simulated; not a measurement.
{"material": "amorphous B₀.₇Ga₀.₃O₁.₅ on monolayer MoS₂", "family": "amorphous insulators on monolayer channels", "design": {"channel": "MoS2", "host": "B", "guest": "Ga", "share": 0.3, "nitrogen": 0}, "what": "one cell of amorphous B₀.₇Ga₀.₃O₁.₅", "formula": "Ga15B35O75", "method": "Quenched from the melt with the learned potential PET-MAD, which also gave the vibrations, and relaxed with its cell in r²SCAN (our DFT code). The gap with vibrations is from one snapshot, so its difference from the gap at rest is noisy. A gap is at Γ. It passes over one filled level for every 20 anions, and up to as many empty ones that are spread over fewer than ten atoms. The optical permittivity is from r²SCAN in VASP.", "check_against_measurements": {"summary": "This method failed its check, against 20 barriers for holes by photoemission on MoS₂ and WS₂ of one or more layers. A change of insulator was 1.31 eV off (root mean square), where 0.5 was allowed and predicting no change gives 1.28. The values were 1.0 eV off, and the worst, one each of TiO₂ and ZnO, 2.5 eV. Three changes of channel on silica were 0.95 eV off, against 0.57. Six conduction edges by internal photoemission were from 0.4 eV too low to 1.4 eV too high. These figures are from before hydrogen was tethered to the anions in the melt. The channel's gap, which the barrier for electrons subtracts, is unchecked, as are the density, the permittivity and the bonds.", "properties": {}}, "caveats": ["By our own rule, a cell is partly crystallised if its cations' strongest Bragg peak is over half a perfect crystal's. Glassy ones have 0.15 to 0.4 of it, and some lie between.", "The hybrid's gaps of these glasses can miss those of real films by about 2 eV either way. Silica's is 9.9 eV against a measured 8.9 (Afanas'ev and Stesmans, 2000)."], "quench_ps": 14.4, "partly_crystallised": false, "density_g_cm3": 2.612, "optical_permittivity_zz": 2.331, "gap_ev": {"r2scan": 4.578, "hse06": 5.806, "dielectric_dependent_pbe0": 8.456, "dielectric_dependent_pbe0_with_vibrations": 8.22}, "cations": {"B": {"anions_around": 3.086, "median_bond_angstrom": 1.374}, "Ga": {"anions_around": 4.267, "median_bond_angstrom": 1.861}}, "largest_force_left_ev_angstrom": 0.033, "structure_from_learned_potential": {"lattice_angstrom": [[11.903, 0.0, 0.0], [0.0, 11.903, 0.0], [0.0, 0.0, 11.903]], "sites_fractional": [["O", 0.8845, 0.2585, 0.1782], ["O", 0.9918, 0.8882, 0.624], ["O", 0.8149, 0.702, 0.2591], ["O", 0.4751, 0.6202, 0.903], ["B", 0.4825, 0.9662, 0.7892], ["Ga", 0.2074, 0.832, 0.2143], ["B", 0.756, 0.0044, 0.2833], ["B", 0.6615, 0.5145, 0.0432], ["O", 0.7361, 0.5949, 0.7477], ["O", 0.9088, 0.834, 0.3756], ["Ga", 0.4906, 0.1562, 0.6162], ["Ga", 0.4703, 0.1797, 0.886], ["Ga", 0.1365, 0.2549, 0.351], ["O", 0.8396, 0.8753, 0.7946], ["O", 0.7116, 0.9301, 0.6507], ["O", 0.062, 0.1779, 0.8423], ["O", 0.2034, 0.3788, 0.2588], ["B", 0.8265, 0.621, 0.3397], ["B", 0.417, 0.3454, 0.7726], ["B", 0.1986, 0.7803, 0.9792], ["O", 0.3675, 0.4834, 0.3123], ["B", 0.3222, 0.5256, 0.41], ["B", 0.7796, 0.968, 0.7435], ["B", 0.8014, 0.1844, 0.1922], ["O", 0.1304, 0.3375, 0.9308], ["B", 0.5471, 0.6547, 0.1319], ["B", 0.8292, 0.804, 0.8763], ["B", 0.0508, 0.8094, 0.5669], ["O", 0.7277, 0.6034, 0.9911], ["O", 0.692, 0.2037, 0.1647], ["O", 0.5265, 0.0146, 0.6838], ["O", 0.0408, 0.4948, 0.5176], ["O", 0.0288, 0.6257, 0.0223], ["B", 0.6758, 0.1345, 0.4358], ["O", 0.424, 0.0451, 0.3555], ["Ga", 0.199, 0.2554, 0.7874], ["O", 0.9317, 0.5862, 0.3772], ["O", 0.8432, 0.4938, 0.5321], ["B", 0.3791, 0.26, 0.0987], ["Ga", 0.4032, 0.7497, 0.8561], ["O", 0.3416, 0.2755, 0.8452], ["O", 0.371, 0.48, 0.5042], ["O", 0.5006, 0.2519, 0.7344], ["B", 0.3306, 0.4717, 0.6097], ["B", 0.8296, 0.8111, 0.2949], ["B", 0.2434, 0.6074, 0.7508], ["B", 0.4936, 0.5378, 0.8261], ["O", 0.2392, 0.1652, 0.6665], ["Ga", 0.0779, 0.4565, 0.8385], ["O", 0.4539, 0.6794, 0.1898], ["O", 0.3145, 0.6914, 0.7449], ["O", 0.9098, 0.7121, 0.8891], ["O", 0.76, 0.893, 0.2583], ["O", 0.3572, 0.1594, 0.5101], ["O", 0.8148, 0.2105, 0.8508], ["O", 0.6321, 0.1822, 0.9195], ["O", 0.5317, 0.8297, 0.2905], ["O", 0.0049, 0.2902, 0.4245], ["B", 0.6041, 0.941, 0.6185], ["O", 0.0676, 0.7955, 0.2617], ["B", 0.7413, 0.5404, 0.4993], ["B", 0.4382, 0.7751, 0.2561], ["Ga", 0.5333, 0.9431, 0.3869], ["O", 0.4945, 0.8551, 0.7955], ["O", 0.9632, 0.0461, 0.5043], ["O", 0.1932, 0.7194, 0.0849], ["O", 0.5854, 0.1473, 0.5009], ["B", 0.9368, 0.5228, 0.4737], ["O", 0.6706, 0.0376, 0.3608], ["O", 0.3614, 0.3867, 0.6752], ["O", 0.2963, 0.8161, 0.9452], ["O", 0.5607, 0.895, 0.5267], ["O", 0.6089, 0.7386, 0.0801], ["O", 0.9299, 0.4625, 0.8555], ["B", 0.7252, 0.1415, 0.8609], ["O", 0.3336, 0.8054, 0.2887], ["O", 0.5831, 0.5449, 0.1198], ["O", 0.4755, 0.245, 0.0343], ["B", 0.9459, 0.9895, 0.6002], ["B", 0.063, 0.2437, 0.9441], ["O", 0.7653, 0.2015, 0.4353], ["O", 0.2552, 0.1461, 0.3344], ["B", 0.9999, 0.2571, 0.1467], ["O", 0.6865, 0.4123, 0.008], ["O", 0.8266, 0.0785, 0.2377], ["O", 0.4668, 0.4274, 0.8449], ["O", 0.0773, 0.1877, 0.2217], ["Ga", 0.6333, 0.2749, 0.0466], ["B", 0.6456, 0.5691, 0.6837], ["B", 0.349, 0.1142, 0.3958], ["O", 0.292, 0.1905, 0.0873], ["Ga", 0.9273, 0.1757, 0.7578], ["B", 0.1243, 0.4312, 0.1822], ["B", 0.3223, 0.4056, 0.2463], ["B", 0.2592, 0.2056, 0.5652], ["O", 0.2352, 0.5976, 0.4087], ["O", 0.0125, 0.2071, 0.0354], ["O", 0.1967, 0.9615, 0.1395], ["Ga", 0.2038, 0.1033, 0.1758], ["B", 0.0231, 0.8173, 0.3622], ["O", 0.88, 0.0386, 0.6885], ["O", 0.1762, 0.5737, 0.8356], ["B", 0.1226, 0.6253, 0.0899], ["O", 0.1188, 0.3696, 0.7134], ["O", 0.6548, 0.5519, 0.5691], ["O", 0.2419, 0.5438, 0.6427], ["O", 0.7325, 0.5817, 0.3916], ["O", 0.744, 0.8016, 0.9532], ["B", 0.6935, 0.7176, 0.0094], ["Ga", 0.9057, 0.1864, 0.4845], ["O", 0.4332, 0.0361, 0.8619], ["O", 0.1556, 0.5387, 0.1547], ["O", 0.3862, 0.3496, 0.1724], ["Ga", 0.1499, 0.6136, 0.5309], ["O", 0.0762, 0.7109, 0.6184], ["O", 0.0937, 0.7904, 0.9265], ["B", 0.0139, 0.7121, 0.9461], ["Ga", 0.8265, 0.5652, 0.8622], ["Ga", 0.0579, 0.3442, 0.5733], ["O", 0.7183, 0.036, 0.8195], ["O", 0.9397, 0.2535, 0.6255], ["O", 0.1974, 0.2835, 0.5063], ["O", 0.5383, 0.5627, 0.7212], ["O", 0.0348, 0.3769, 0.1494], ["O", 0.0888, 0.821, 0.4574]]}, "structure_after_r2scan": {"lattice_angstrom": [[11.561, 0.264, -0.229], [0.264, 11.918, -0.027], [-0.229, -0.027, 12.119]], "sites_fractional": [["O", 0.8802, 0.2626, 0.1632], ["O", 0.9873, 0.8885, 0.6242], ["O", 0.8059, 0.7119, 0.2538], ["O", 0.4814, 0.6102, 0.8942], ["B", 0.4837, 0.9568, 0.7912], ["Ga", 0.2103, 0.8312, 0.2219], ["B", 0.7634, 0.0154, 0.2863], ["B", 0.6646, 0.5172, 0.0383], ["O", 0.7254, 0.6088, 0.7422], ["O", 0.9033, 0.8356, 0.3753], ["Ga", 0.4934, 0.1442, 0.6241], ["Ga", 0.4744, 0.1727, 0.8919], ["Ga", 0.1313, 0.2532, 0.351], ["O", 0.8524, 0.8899, 0.8116], ["O", 0.719, 0.9235, 0.6599], ["O", 0.0654, 0.1821, 0.8407], ["O", 0.202, 0.3756, 0.266], ["B", 0.8165, 0.635, 0.338], ["B", 0.4224, 0.3346, 0.7706], ["B", 0.2027, 0.7735, 0.9888], ["O", 0.3706, 0.477, 0.317], ["B", 0.3233, 0.5192, 0.4122], ["B", 0.7849, 0.9743, 0.7483], ["B", 0.8015, 0.1923, 0.196], ["O", 0.1327, 0.3411, 0.9295], ["B", 0.5499, 0.6608, 0.1265], ["B", 0.8264, 0.8076, 0.8749], ["B", 0.0463, 0.8099, 0.565], ["O", 0.7249, 0.6041, 0.9822], ["O", 0.6861, 0.2096, 0.1719], ["O", 0.5225, 0.9994, 0.6858], ["O", 0.0385, 0.4927, 0.5125], ["O", 0.0347, 0.6208, 0.0188], ["B", 0.6759, 0.1322, 0.4437], ["O", 0.4336, 0.044, 0.357], ["Ga", 0.1999, 0.249, 0.782], ["O", 0.924, 0.5889, 0.3735], ["O", 0.8351, 0.5061, 0.5265], ["B", 0.38, 0.2538, 0.1041], ["Ga", 0.4022, 0.7436, 0.8555], ["O", 0.3446, 0.2696, 0.8421], ["O", 0.3705, 0.468, 0.5058], ["O", 0.5083, 0.239, 0.7396], ["B", 0.3334, 0.4633, 0.6102], ["B", 0.8265, 0.8195, 0.2873], ["B", 0.2396, 0.6086, 0.7481], ["B", 0.4957, 0.5261, 0.8195], ["O", 0.2401, 0.1585, 0.6633], ["Ga", 0.0793, 0.4559, 0.8331], ["O", 0.4602, 0.6857, 0.19], ["O", 0.3031, 0.6972, 0.7453], ["O", 0.9075, 0.7111, 0.8894], ["O", 0.7675, 0.9098, 0.2422], ["O", 0.3592, 0.1492, 0.5126], ["O", 0.814, 0.2207, 0.8456], ["O", 0.6379, 0.1854, 0.9278], ["O", 0.5471, 0.8266, 0.2952], ["O", 0.9963, 0.2897, 0.4217], ["B", 0.608, 0.9309, 0.6231], ["O", 0.0673, 0.8032, 0.2672], ["B", 0.7305, 0.5618, 0.4957], ["B", 0.4488, 0.7767, 0.2618], ["Ga", 0.5459, 0.9378, 0.3931], ["O", 0.494, 0.8452, 0.7985], ["O", 0.9532, 0.0472, 0.5062], ["O", 0.1945, 0.7169, 0.0948], ["O", 0.5937, 0.1254, 0.517], ["B", 0.9304, 0.5271, 0.469], ["O", 0.6808, 0.036, 0.3684], ["O", 0.3639, 0.3742, 0.6721], ["O", 0.3047, 0.8009, 0.9592], ["O", 0.5684, 0.8843, 0.5299], ["O", 0.5988, 0.7425, 0.064], ["O", 0.9264, 0.4633, 0.8422], ["B", 0.7272, 0.1511, 0.8598], ["O", 0.3428, 0.8073, 0.2993], ["O", 0.5928, 0.5514, 0.1186], ["O", 0.4733, 0.2454, 0.0355], ["B", 0.9412, 0.9927, 0.6013], ["B", 0.067, 0.249, 0.9416], ["O", 0.7515, 0.2128, 0.4383], ["O", 0.254, 0.1412, 0.3373], ["B", 0.9998, 0.2607, 0.1392], ["O", 0.6876, 0.4133, 0.0057], ["O", 0.8346, 0.0945, 0.2552], ["O", 0.4721, 0.4173, 0.8413], ["O", 0.0759, 0.1906, 0.2184], ["Ga", 0.6325, 0.2815, 0.0501], ["B", 0.6354, 0.5755, 0.6766], ["B", 0.3526, 0.1088, 0.3991], ["O", 0.296, 0.1812, 0.093], ["Ga", 0.9258, 0.1826, 0.7534], ["B", 0.1225, 0.4311, 0.1861], ["B", 0.3238, 0.3984, 0.2535], ["B", 0.2595, 0.1986, 0.5645], ["O", 0.2346, 0.5962, 0.4093], ["O", 0.0187, 0.2116, 0.0304], ["O", 0.198, 0.9587, 0.1449], ["Ga", 0.206, 0.1007, 0.179], ["B", 0.0221, 0.8232, 0.3656], ["O", 0.8798, 0.0441, 0.6898], ["O", 0.1736, 0.573, 0.8287], ["B", 0.126, 0.6229, 0.0947], ["O", 0.1206, 0.369, 0.71], ["O", 0.6422, 0.5719, 0.5631], ["O", 0.2464, 0.5429, 0.6425], ["O", 0.7203, 0.6108, 0.3929], ["O", 0.7282, 0.7992, 0.9328], ["B", 0.6828, 0.7183, 0.9934], ["Ga", 0.8992, 0.191, 0.4832], ["O", 0.44, 0.0302, 0.8642], ["O", 0.1561, 0.5377, 0.1639], ["O", 0.3872, 0.3402, 0.1807], ["Ga", 0.1485, 0.6093, 0.5276], ["O", 0.0664, 0.7062, 0.609], ["O", 0.0957, 0.786, 0.9311], ["B", 0.0165, 0.7084, 0.9452], ["Ga", 0.8207, 0.5695, 0.8549], ["Ga", 0.0555, 0.3443, 0.5709], ["O", 0.7166, 0.0485, 0.8133], ["O", 0.9384, 0.2565, 0.6223], ["O", 0.1956, 0.2797, 0.5063], ["O", 0.5312, 0.5468, 0.7133], ["O", 0.0328, 0.3802, 0.1451], ["O", 0.0894, 0.8274, 0.4614]]}, "run_times": ["r²SCAN and HSE06 on the channel in our DFT code, 2 runs (3 to 12 atoms): 8 to 30 s each on 16 vCPUs (AMD EPYC, Intel Xeon).", "melt, quench and vibrations of the glass with PET-MAD, 6 runs (125 atoms): 2,180 to 3,093 s each on 4 vCPUs (AMD EPYC).", "r²SCAN relaxation of the glass in our DFT code, 6 runs (125 atoms): 155 to 1,099 s each on 16 vCPUs (AMD EPYC, Intel Xeon).", "levels of the glass in our DFT code, once with HSE06 and twice with dielectric-dependent PBE0, 6 runs (125 atoms): 284 to 524 s each on 16 vCPUs (AMD EPYC).", "melt and quench of the film with PET-MAD, 16 runs (152 atoms): 1,976 to 7,142 s each on 4 vCPUs (AMD EPYC).", "relaxation of the sheet on the film with PET-MAD and D3, 16 runs (188 atoms): 478 to 788 s each on 4 vCPUs (AMD EPYC, Intel Xeon).", "r²SCAN+rVV10 relaxation of the stack in our DFT code, 16 runs (188 atoms): 61 to 130 s each on 16 vCPUs (AMD EPYC)."]}